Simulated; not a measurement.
{"material": "amorphous Ta₄₆Zr₃₀Hf₂₄ oxide", "family": "amorphous high-κ oxides", "design": {"base": "Ta", "second": "Zr", "second_percent": 30, "third": "Hf", "third_percent": 24, "fourth": null, "fourth_percent": 0, "nitrogen": 0}, "nominal_atomic_percent": {"Hf": 7.43, "O": 69.04, "Ta": 14.24, "Zr": 9.29}, "method": "One cell of this glass, which learned potentials quenched from the melt and DFT then relaxed. One cell's values scatter about the glass's. Springs kept the hot anions from pairing. So fast a quench leaves more disorder than a real glass has, and the composition may really crystallise or unmix. VASP then calculated the cells in r²SCAN+rVV10 at one k-point, without spin. A cell counts as relaxed if no force is over 0.15 eV/Å. A learned potential proposes how the ions follow a strain or a field, and directions in which it slides are pinned. That can leave one cell's modulus a fifth too high. The moduli are Voigt's averages, an upper bound. Neighbours are counted within 1.32 times the cation's usual distance to its three nearest anions, and their means are over the cations. The mean bond length averages each kind of bond's median. The formation energy is from the elements' crystals and molecules, whose runs had their own cutoff and k-meshes, with no correction. The electrons' responses are plain r²SCAN's. The spectrum is of independent electrons on a finer mesh, with the empty bands raised by HSE06's shift. Tauc's line is fitted where α is 30,000 to 200,000 per cm, and no gap is given where it ends well below the cells' lowest transitions. The index is at 633 nm, from ε∞ in a finite field, with that spectrum's dispersion.", "check_against_measurements": {"summary": "Against measurements on dense films and bulk glasses of oxides and oxynitrides, this method's mean error, and its root-mean-square error in a change, were: density 1% low and 5% (45 cases); Young's modulus 18% low and 21% (29 cases); index 1% high and 3% (34 cases); dielectric constant κ 3% low and 37% (76 cases); Tauc gap 13% low and 23% (31 cases, and 1 with no value). Over amorphous materials of all sorts, they were 1% high and 2% for 50 bond lengths, and 1% high and 13% for 53 coordination numbers. No formation energy or thermal conductivity was compared.", "properties": {"density": {"bar": "met", "least_change_taken_as_resolved": "12%"}, "Young's modulus": {"bar": "missed, with an error in a change of 21% (23% among films), against a bar of 11% and 64% for predicting no change", "least_change_taken_as_resolved": "26%"}, "refractive index": {"bar": "missed, with an error in a change of 4.1% among films, against a bar of 3.5% and 19% for predicting no change", "least_change_taken_as_resolved": "7%"}, "dielectric constant κ": {"bar": "missed, with an error in a change of 37% (45% among films), against a bar of 15% and 90% for predicting no change", "least_change_taken_as_resolved": "57%"}, "Tauc gap": {"bar": "missed, with an error in a change of 23%, against a bar of 9% and 39% for predicting no change", "least_change_taken_as_resolved": "26%"}, "mean bond length": {"bar": "missed, with an error in a change of 2.7% among films, against a bar of 2% and 22% for predicting no change", "least_change_taken_as_resolved": "4%"}, "mean coordination number": {"bar": "missed, with an error in a change of 13% (15% among films), against a bar of 10% and 69% for predicting no change", "least_change_taken_as_resolved": "17%"}}}, "known_limit": "In the comparison with measurements, five of nine films with much La or Zr had a calculated κ of 1.6 to 1.8 times the measured one, though two of LaLuO₃ had a third too little. So a rise in κ that comes from adding either may not be real.", "atoms_in_the_cell": {"Hf": 8, "O": 69, "Ta": 14, "Zr": 9}, "density_g_per_cm3": 7.409, "youngs_modulus_gpa": 108.144, "mean_coordination": 5.968, "mean_bond_length_angstrom": 2.055, "formation_energy_ev_per_atom": -3.369, "static_dielectric_constant": 20.851, "refractive_index": 2.117, "tauc_gap_ev": 4.952, "bulk_modulus_gpa": 107.058, "shear_modulus_gpa": 40.606, "electronic_dielectric_constant": 4.32, "hse06_gap_between_levels_at_gamma_ev": 5.064, "failures": [], "structure_from_the_learned_potential": {"cubic_cell_side_angstrom": 11.023, "positions_angstrom": {"Hf": [[6.701, 10.561, 0.673], [1.653, 0.984, 7.573], [3.72, 10.048, 2.203], [3.988, 6.327, 7.959], [2.843, 5.718, 2.079], [1.503, 0.913, 0.19], [0.863, 0.313, 3.891], [9.769, 8.256, 10.928]], "O": [[5.562, 5.75, 9.231], [2.15, 1.94, 9.463], [1.849, 6.917, 3.555], [7.518, 7.035, 2.92], [10.546, 1.151, 10.679], [10.713, 1.488, 8.008], [4.856, 5.59, 2.226], [4.146, 7.571, 6.415], [4.952, 3.251, 9.051], [3.686, 7.838, 2.157], [9.562, 6.367, 0.524], [8.836, 0.621, 5.997], [8.124, 7.328, 5.676], [10.685, 9.738, 4.198], [8.977, 4.72, 2.733], [1.631, 8.433, 5.963], [7.667, 3.521, 9.497], [6.64, 7.694, 7.669], [7.266, 9.748, 4.871], [7.909, 2.555, 4.252], [8.867, 9.213, 7.601], [7.748, 0.035, 2.515], [2.984, 5.044, 0.151], [10.433, 4.096, 8.083], [5.45, 3.018, 3.126], [2.079, 0.549, 5.596], [2.969, 0.963, 3.113], [5.423, 0.55, 10.076], [0.257, 10.323, 7.3], [8.699, 9.886, 0.446], [2.003, 6.875, 8.149], [4.833, 3.11, 0.486], [8.343, 7.466, 9.512], [6.302, 9.394, 10.017], [0.83, 5.214, 1.829], [2.723, 4.583, 8.589], [8.37, 0.94, 8.832], [9.759, 1.014, 3.659], [0.513, 0.399, 1.89], [2.506, 2.505, 0.825], [5.043, 0.669, 1.686], [5.657, 9.258, 1.824], [2.799, 10.458, 0.476], [9.713, 4.512, 5.072], [2.916, 3.928, 3.194], [6.83, 2.906, 6.878], [6.386, 7.069, 0.473], [1.996, 9.544, 3.361], [1.919, 5.117, 5.628], [2.455, 9.779, 8.499], [5.287, 7.465, 4.231], [6.948, 5.044, 4.734], [5.12, 4.937, 6.792], [5.359, 10.048, 6.965], [0.623, 2.545, 4.236], [10.154, 6.977, 3.925], [10.591, 6.884, 7.351], [0.016, 8.594, 9.471], [7.705, 1.435, 0.478], [7.978, 5.473, 7.655], [4.25, 9.824, 4.483], [4.46, 8.02, 9.115], [3.948, 2.634, 5.386], [6.034, 1.096, 4.928], [10.592, 3.867, 10.622], [3.737, 0.779, 7.647], [10.993, 8.448, 1.531], [1.587, 2.91, 6.811], [9.95, 2.79, 1.872]], "Ta": [[6.511, 4.342, 8.005], [3.296, 3.514, 10.118], [5.679, 7.25, 2.297], [0.346, 8.224, 3.319], [6.356, 7.512, 9.691], [9.408, 0.005, 7.609], [7.769, 0.426, 4.371], [9.662, 3.11, 3.834], [8.464, 6.019, 4.197], [4.088, 2.286, 2.181], [2.21, 3.394, 5.022], [1.127, 8.594, 7.838], [8.738, 7.262, 7.518], [10.239, 4.767, 1.164]], "Zr": [[5.989, 3.353, 5.073], [9.663, 2.668, 9.294], [9.505, 0.778, 1.466], [3.164, 8.068, 4.681], [4.546, 10.15, 8.793], [0.946, 5.031, 7.483], [4.24, 0.45, 5.701], [6.293, 2.291, 10.375], [6.126, 8.409, 5.844]]}}, "structure_relaxed_by_dft": {"cubic_cell_side_angstrom": 10.967, "positions_angstrom": {"Hf": [[6.643, 10.503, 0.689], [1.579, 1.066, 7.489], [3.704, 9.972, 2.175], [3.946, 6.276, 7.931], [2.871, 5.752, 2.004], [1.486, 0.892, 0.139], [0.869, 0.327, 3.846], [9.696, 8.163, 10.901]], "O": [[5.527, 5.688, 9.193], [2.095, 1.948, 9.374], [1.892, 6.88, 3.532], [7.547, 7.024, 2.925], [10.472, 1.034, 10.559], [10.576, 1.592, 7.908], [4.86, 5.536, 2.228], [4.097, 7.573, 6.433], [4.934, 3.222, 8.964], [3.68, 7.782, 2.026], [9.535, 6.22, 0.414], [8.776, 0.64, 5.983], [8.049, 7.319, 5.664], [10.624, 9.717, 4.204], [9.043, 4.736, 2.749], [1.544, 8.403, 5.893], [7.657, 3.573, 9.466], [6.583, 7.667, 7.663], [7.222, 9.693, 4.846], [7.869, 2.539, 4.213], [8.786, 9.209, 7.584], [7.72, 0.006, 2.497], [2.998, 5.044, 0.1], [10.347, 4.206, 8.14], [5.449, 2.994, 3.094], [2.043, 0.575, 5.549], [2.958, 0.955, 3.086], [5.379, 0.543, 10.01], [0.239, 10.338, 7.352], [8.638, 9.814, 0.431], [1.965, 6.824, 8.092], [4.825, 3.063, 0.451], [8.285, 7.443, 9.479], [6.197, 9.317, 10.031], [0.87, 5.206, 1.84], [2.704, 4.54, 8.497], [8.233, 1.02, 8.811], [9.724, 1.007, 3.64], [0.526, 0.406, 1.848], [2.5, 2.478, 0.788], [5.025, 0.634, 1.678], [5.655, 9.191, 1.876], [2.813, 10.397, 0.426], [9.675, 4.457, 5.103], [2.928, 3.904, 3.127], [6.804, 2.874, 6.843], [6.416, 6.98, 0.508], [1.983, 9.491, 3.314], [2.022, 5.143, 5.565], [2.431, 9.625, 8.482], [5.228, 7.398, 4.229], [6.952, 5.01, 4.714], [5.106, 4.942, 6.733], [5.317, 10.01, 6.961], [0.643, 2.557, 4.134], [10.178, 6.928, 4.109], [10.534, 6.908, 7.276], [10.961, 8.523, 9.462], [7.661, 1.42, 0.486], [7.957, 5.46, 7.6], [4.223, 9.769, 4.472], [4.405, 7.926, 9.12], [3.924, 2.633, 5.382], [5.998, 1.085, 4.911], [10.778, 3.714, 10.604], [3.638, 0.75, 7.621], [10.857, 8.333, 1.599], [1.479, 2.958, 6.71], [9.823, 2.753, 1.82]], "Ta": [[6.484, 4.332, 7.946], [3.281, 3.484, 10.04], [5.697, 7.198, 2.314], [0.358, 8.178, 3.379], [6.299, 7.445, 9.675], [9.307, 0.063, 7.622], [7.739, 0.427, 4.348], [9.635, 3.09, 3.809], [8.471, 6.001, 4.222], [4.076, 2.277, 2.14], [2.234, 3.417, 4.931], [1.055, 8.544, 7.795], [8.674, 7.253, 7.502], [10.265, 4.682, 1.132]], "Zr": [[5.967, 3.335, 5.03], [9.623, 2.721, 9.272], [9.451, 0.72, 1.426], [3.138, 8.023, 4.702], [4.469, 10.068, 8.79], [0.919, 5.04, 7.392], [4.215, 0.442, 5.699], [6.303, 2.259, 10.265], [6.079, 8.38, 5.829]]}}, "run_times": ["melt and quench on the learned potential PET-MAD-S 1.6 (with VASP's single points, to correct its pressure), 6 runs (97 to 100 atoms): 3,541 to 6,273 s each on 4 vCPUs (AMD EPYC, Intel Xeon).", "r²SCAN+rVV10 relaxation in VASP, 6 runs (97 to 100 atoms): 286 to 1,361 s each on 16 vCPUs (AMD EPYC, Intel Xeon).", "r²SCAN response to a field in VASP, 4 runs (97 to 100 atoms): 982 to 2,648 s each on 16 vCPUs (AMD EPYC).", "r²SCAN+rVV10 force constants in VASP, 4 runs (97 to 100 atoms): 440 to 673 s each on 16 vCPUs (AMD EPYC, Intel Xeon).", "r²SCAN+rVV10 elastic constants in VASP, 6 runs (97 to 100 atoms): 625 to 1,373 s each on 16 vCPUs (AMD EPYC, Intel Xeon).", "HSE06 levels in VASP, 4 runs (97 to 100 atoms): 230 to 349 s each on 16 vCPUs (AMD EPYC, Intel Xeon).", "r²SCAN optical spectrum in VASP, 4 runs (97 to 100 atoms): 474 to 812 s each on 16 vCPUs (AMD EPYC, Intel Xeon)."]}